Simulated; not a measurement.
{"formula": "C13H14BrNO4", "space_group": "C2", "property": "electric field gradients and quadrupole couplings", "method": {"name": "r²SCAN+rVV10", "program": "dft", "known_error": "In our tests on 74 crystals, 83 quadrupole couplings of various elements lay typically 10% from the measured ones, and within 25% four times in five, though small ones can be far off."}, "notes": ["The gradients are for atoms at rest. Vzz is the tensor's principal value of largest size. A coupling is the size of eQVzz/h, for the isotope's tabulated quadrupole moment Q (Stone, IAEA, INDC(NDS)-0833, 2021). A site's number counts its element's sites in the structure's order.", "Our tests had no ²H, and no ¹⁴N in a molecule. Where water or a CH₃, NH₃ or NH₄ group turns, a measured coupling is an average, and can be far smaller.", "The remaining notes are on the crystal's structure and ground state.", "In a crystal of molecules, the gap in r²SCAN+rVV10 was typically 35 to 45% narrower than by G₀W₀ in our tests."], "caution": "The crystal's structure or ground state is in some doubt; see the notes after the results.", "values": {"sites": {"C1": {"Vzz_1e21_V_per_m2": 0.76, "asymmetry": 0.63}, "C2": {"Vzz_1e21_V_per_m2": 2.54, "asymmetry": 0.2}, "C3": {"Vzz_1e21_V_per_m2": 0.85, "asymmetry": 0.76}, "C4": {"Vzz_1e21_V_per_m2": 5.15, "asymmetry": 0.18}, "C5": {"Vzz_1e21_V_per_m2": 2.8, "asymmetry": 0.09}, "C6": {"Vzz_1e21_V_per_m2": -3.48, "asymmetry": 0.61}, "C7": {"Vzz_1e21_V_per_m2": 3.96, "asymmetry": 0.21}, "C8": {"Vzz_1e21_V_per_m2": 5.25, "asymmetry": 0.22}, "C9": {"Vzz_1e21_V_per_m2": 2.44, "asymmetry": 0.5}, "C10": {"Vzz_1e21_V_per_m2": -1.0, "asymmetry": 0.77}, "C11": {"Vzz_1e21_V_per_m2": 2.69, "asymmetry": 0.21}, "C12": {"Vzz_1e21_V_per_m2": -1.31, "asymmetry": 0.5}, "C13": {"Vzz_1e21_V_per_m2": 2.97, "asymmetry": 0.07}, "H1": {"Vzz_1e21_V_per_m2": 2.8, "asymmetry": 0.03, "isotope": "2H", "quadrupole_coupling_size_MHz": 0.193, "highest_NQR_line_MHz": 0.146}, "H2": {"Vzz_1e21_V_per_m2": 2.72, "asymmetry": 0.06, "isotope": "2H", "quadrupole_coupling_size_MHz": 0.188, "highest_NQR_line_MHz": 0.144}, "H3": {"Vzz_1e21_V_per_m2": 2.69, "asymmetry": 0.05, "isotope": "2H", "quadrupole_coupling_size_MHz": 0.186, "highest_NQR_line_MHz": 0.142}, "H4": {"Vzz_1e21_V_per_m2": 2.88, "asymmetry": 0.07, "isotope": "2H", "quadrupole_coupling_size_MHz": 0.199, "highest_NQR_line_MHz": 0.153}, "H5": {"Vzz_1e21_V_per_m2": 2.71, "asymmetry": 0.04, "isotope": "2H", "quadrupole_coupling_size_MHz": 0.188, "highest_NQR_line_MHz": 0.143}, "H6": {"Vzz_1e21_V_per_m2": 2.81, "asymmetry": 0.04, "isotope": "2H", "quadrupole_coupling_size_MHz": 0.194, "highest_NQR_line_MHz": 0.148}, "H7": {"Vzz_1e21_V_per_m2": 2.9, "asymmetry": 0.07, "isotope": "2H", "quadrupole_coupling_size_MHz": 0.2, "highest_NQR_line_MHz": 0.154}, "H8": {"Vzz_1e21_V_per_m2": 2.7, "asymmetry": 0.05, "isotope": "2H", "quadrupole_coupling_size_MHz": 0.187, "highest_NQR_line_MHz": 0.143}, "H9": {"Vzz_1e21_V_per_m2": 2.72, "asymmetry": 0.07, "isotope": "2H", "quadrupole_coupling_size_MHz": 0.188, "highest_NQR_line_MHz": 0.144}, "H10": {"Vzz_1e21_V_per_m2": 2.43, "asymmetry": 0.09, "isotope": "2H", "quadrupole_coupling_size_MHz": 0.168, "highest_NQR_line_MHz": 0.13}, "H11": {"Vzz_1e21_V_per_m2": 2.56, "asymmetry": 0.03, "isotope": "2H", "quadrupole_coupling_size_MHz": 0.177, "highest_NQR_line_MHz": 0.134}, "H12": {"Vzz_1e21_V_per_m2": 2.73, "asymmetry": 0.02, "isotope": "2H", "quadrupole_coupling_size_MHz": 0.189, "highest_NQR_line_MHz": 0.142}, "H13": {"Vzz_1e21_V_per_m2": 2.88, "asymmetry": 0.06, "isotope": "2H", "quadrupole_coupling_size_MHz": 0.199, "highest_NQR_line_MHz": 0.152}, "H14": {"Vzz_1e21_V_per_m2": 2.74, "asymmetry": 0.07, "isotope": "2H", "quadrupole_coupling_size_MHz": 0.189, "highest_NQR_line_MHz": 0.145}, "O1": {"Vzz_1e21_V_per_m2": -22.8, "asymmetry": 0.56, "isotope": "17O", "quadrupole_coupling_size_MHz": 14.1, "highest_NQR_line_MHz": 4.01}, "O2": {"Vzz_1e21_V_per_m2": -22.2, "asymmetry": 0.59, "isotope": "17O", "quadrupole_coupling_size_MHz": 13.7, "highest_NQR_line_MHz": 3.88}, "O3": {"Vzz_1e21_V_per_m2": -17.1, "asymmetry": 0.31, "isotope": "17O", "quadrupole_coupling_size_MHz": 10.6, "highest_NQR_line_MHz": 3.13}, "O4": {"Vzz_1e21_V_per_m2": -17.0, "asymmetry": 0.29, "isotope": "17O", "quadrupole_coupling_size_MHz": 10.5, "highest_NQR_line_MHz": 3.1}, "N": {"Vzz_1e21_V_per_m2": -3.18, "asymmetry": 0.13, "isotope": "14N", "quadrupole_coupling_size_MHz": 1.57, "highest_NQR_line_MHz": 1.23}, "Br": {"Vzz_1e21_V_per_m2": 73.8, "asymmetry": 0.07, "Vzz_axis": "towards a neighbouring C", "isotope": "79Br", "quadrupole_coupling_size_MHz": 551, "highest_NQR_line_MHz": 276}}}, "structure": {"cell": {"a": 15.966, "b": 5.085, "c": 16.101, "beta": 91.88}, "sites": [["C", "4c", 0.0609, 0, 0.2258], ["C", "4c", 0.1114, 0.6646, 0.8984], ["C", "4c", 0.117, 0.8848, 0.4594], ["C", "4c", 0.133, 0.1435, 0.2658], ["C", "4c", 0.1379, 0.6928, 0.8175], ["C", "4c", 0.1414, 0.4537, 0.9451], ["C", "4c", 0.1631, 0.3579, 0.6379], ["C", "4c", 0.1718, 0.0651, 0.413], ["C", "4c", 0.193, 0.5136, 0.7829], ["C", "4c", 0.1914, 0.982, 0.3238], ["C", "4c", 0.1971, 0.2741, 0.9129], ["C", "4c", 0.2163, 0.5412, 0.693], ["C", "4c", 0.2223, 0.3041, 0.8317], ["H", "4c", 0.0162, 0.1376, 0.1973], ["H", "4c", 0.031, 0.8733, 0.2707], ["H", "4c", 0.0617, 0.8315, 0.4214], ["H", "4c", 0.0687, 0.8054, 0.9246], ["H", "4c", 0.0853, 0.8691, 0.1782], ["H", "4c", 0.0988, 0.9696, 0.5181], ["H", "4c", 0.1153, 0.8582, 0.7807], ["H", "4c", 0.1518, 0.7014, 0.4702], ["H", "4c", 0.1637, 0.155, 0.6596], ["H", "4c", 0.1815, 0.3591, 0.5728], ["H", "4c", 0.1766, 0.7735, 0.316], ["H", "4c", 0.2047, 0.7427, 0.6726], ["H", "4c", 0.2202, 0.1113, 0.9504], ["H", "4c", 0.2352, 0.6598, 0.1931], ["O", "4c", 0.0206, 0.2654, 0.62], ["O", "4c", 0.0562, 0.6714, 0.6402], ["O", "4c", 0.1469, 0.375, 0.2542], ["O", "4c", 0.2018, 0.267, 0.4416], ["N", "4c", 0.0726, 0.4378, 0.6332], ["Br", "4c", 0.1084, 0.4096, 0.0566]], "relaxed_in": "r²SCAN+rVV10", "starting_structure": "a measured one from the Crystallography Open Database"}, "ground_state": {"method": "r²SCAN+rVV10", "program": "dft", "energy_above_hull_meV_per_atom": 332, "magnetic_order": "none"}, "notes_on_the_results": {"notes": ["Among the atoms of Br, Vzz lies along 2 different directions.", "By Löwdin's projections, Br's p orbital along the axis of Vzz holds 1.20 electrons, and the two across it 1.94 each on average. These counts move charge from anions to cations, so they compare only between sites with like neighbours, and to about 0.03 electron. In our tests such counts followed large changes of a gradient, but not always those of about 10%.", "The remaining notes are on the crystal's structure and ground state.", "The crystal's relaxation moved far from the starting structure.", "Its volume ends 8% smaller than in the measured structure from which it began. The calculation leaves out thermal and zero-point expansion."]}, "run_times": {"this_property": ["r²SCAN+rVV10 single point with electric field gradients (66 atoms, 80 k-points): 62 s on 16 vCPUs (Intel Xeon).", "r²SCAN+rVV10 single point (66 atoms, 80 k-points): 39 s on 16 vCPUs (AMD EPYC).", "Together these used 27 vCPU-minutes."]}}